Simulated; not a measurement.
{"property": "binding energies and charge levels of a defect pair", "host": "diamond", "formula": "C", "space_group": "Fd-3m", "defect": "Sn on a site of C next to an interstitial H", "symbol": "Sn_C–H_i", "method": "The defects' values and the gaps are calculated by DFT, and not measured. The main ones are the hybrid HSE06's, with r²SCAN's beside them where those were obtained. The program is the DFT code, a plane-wave PAW code, at 420 eV, with one mean-value k-point in each supercell. In every functional the cell is held at r²SCAN's lattice, and the host's sites and the distances between them are r²SCAN's. At each charge r²SCAN relaxed many starts in the small cell (sites, bonds made or broken, spins and random moves), and the best of those in the main cell. HSE06 then relaxed the best few at the charges that might be stable, with further starts where a carrier might settle on one atom. In the main cell the lowest states' energies add r²SCAN's change from that k-point to a 2×2×2 mesh. Charged cells have Kumagai and Oba's correction (Phys. Rev. B 89, 195205), by our own code, with the static permittivity. Band edges are the perfect crystal's in the same functional, a hybrid's from a coarse mesh plus r²SCAN's change to a fine one, and they aren't shifted to the measured gap. As a check of the size, r²SCAN's lowest structures were relaxed again in the large cell. There is no spin–orbit coupling, dispersion term or vibrational energy. Each run's spin is collinear and fixed. Open shells with no net spin were tried only on dangling bonds in a covalent crystal, or where some moments had turned over by themselves. Holes on separate anions were mostly tried only with parallel spins, so their net spin is undecided.", "known_error": "Against 60 measured levels of pairs, most of them in Si and none a deep one in an oxide, this method's HSE06 missed by 0.09 eV on average and by at most 0.42, so close levels or spins may be in the wrong order, and 14 of the 60 came out metastable or at or beyond a band's edge. Against 18 measured binding energies HSE06 missed by 0.21 eV on average and by at most 0.74, nearly always binding too strongly. Other functionals' values weren't checked against measurements. Levels in wide-gap oxides and nitrides are probably less sure, since they move with the share of exact exchange. The large cell moved about 95% of r²SCAN's levels and bindings by 0.09 eV or less, though it tends to move a layered host's further. Searching 61 defects again, with three times the random moves, found a lower state in HSE06 for 5 of them, by 0.2 to 0.5 eV, and at 7 of 183 stable charges.", "definitions": "The two parts are nearest neighbours of their kinds of site, and an interstitial lies beside its partner or on an atom beside it. A binding energy is the separate parts' energy less the pair's, so it's positive where they attract. At a fixed charge the parts share it in the cheapest way that their counted states allow, which may leave a hole (h⁺) or an electron (e⁻) to the crystal. At a given Fermi level each has its own stable charge, and electrons come and go at that level. A neutral defect is the lowest of its neutral state and its charged ones with their carriers given to the crystal, at the band's edge or self-trapped. Each charge has the lowest sites, shape and spin that were found for it, so a level may join states on unlike sites. Levels are thermodynamic. Stable charges, structures and unlabelled values are HSE06's. A level at or just beyond an edge is of a localised state, and may lie inside the real gap, above all where HSE06's is too narrow. Another functional's values are for the same charges, from its own valence band, and may lie outside its own gap. They're left out where no such state was obtained in it, or its lowest isn't counted. A state isn't counted if a carrier has over 30% of its weight spread on the far half of the atoms, so shallow, hydrogen-like levels are missing, and such a donor or acceptor shows as charged across the gap. Nor is one in which the host breaks down at an extreme charge, by joining its anions with more holes than the parts bring or by further atoms leaving their sites, though most that have a milder charge's shape do count, as do most pairs with v_O at +2. Such states weren't searched in full. A state's energy is its cell's less the perfect cell's, with its electrons exchanged at the valence band's top and no reservoir for its atoms. Its nearest atoms are in Å from its middle. An atom's moment is the spin in its share of the cell, which can be a neighbour's dangling bond's. A small v is a vacancy.", "notes_with_values_in_HSE06_unless_they_name_another_method": [], "band_gap_eV": {"HSE06": 5.3, "r2SCAN": 4.36}, "binding_energies": {"at_fixed_charge": [{"reaction": "Sn_C(0) + H_i(+1) → Sn_C–H_i(+1)", "binding_eV": {"HSE06": 1.05, "r2SCAN": 0.95, "r2SCAN_in_the_large_cell": 0.97}}, {"reaction": "Sn_C(0) + H_i(0) → Sn_C–H_i(0)", "binding_eV": {"HSE06": -0.25, "r2SCAN": -0.27, "r2SCAN_in_the_large_cell": -0.24}}, {"reaction": "Sn_C(0) + H_i(-1) → Sn_C–H_i(-1)", "binding_eV": {"HSE06": -0.1, "r2SCAN": -0.15, "r2SCAN_in_the_large_cell": -0.12}}], "by_fermi_level_in_HSE06": [{"fermi_level": "the valence band's top", "reaction": "Sn_C(0) + H_i(+1) → Sn_C–H_i(+1)", "binding_eV": {"HSE06": 1.05}}, {"fermi_level": "mid-gap", "reaction": "Sn_C(0) + H_i(0) → Sn_C–H_i(+1) + e⁻", "binding_eV": {"HSE06": -0.07}}, {"fermi_level": "the conduction band's bottom", "reaction": "Sn_C(0) + H_i(-1) → Sn_C–H_i(-1)", "binding_eV": {"HSE06": -0.1}}], "between_neutral_defects_in_HSE06": {"binding_eV": {"HSE06": -0.25}, "with_their_carriers_in_the_crystal": []}}, "stable_charges_in_HSE06": [1, 0, -1], "charge_transition_levels": [{"transition": "(+1/0)", "above_valence_band_eV": {"HSE06": 2.84, "r2SCAN": 2.19, "r2SCAN_in_the_large_cell": 2.16}, "below_conduction_band_in_HSE06_eV": 2.47}, {"transition": "(0/-1)", "above_valence_band_eV": {"HSE06": 3.77, "r2SCAN": 3.24, "r2SCAN_in_the_large_cell": 3.23}, "below_conduction_band_in_HSE06_eV": 1.54}], "parts_alone": {"Sn_C": {"stable_charges_in_HSE06": [0], "charge_transition_levels": []}, "H_i": {"stable_charges_in_HSE06": [1, 0, -1], "charge_transition_levels": [{"transition": "(+1/0)", "above_valence_band_eV": {"HSE06": 1.54, "r2SCAN": 0.97, "r2SCAN_in_the_large_cell": 0.95}, "below_conduction_band_in_HSE06_eV": 3.77}, {"transition": "(0/-1)", "above_valence_band_eV": {"HSE06": 3.93, "r2SCAN": 3.36, "r2SCAN_in_the_large_cell": 3.34}, "below_conduction_band_in_HSE06_eV": 1.38}]}}, "states": [{"method": "HSE06, with r²SCAN's change to the finer mesh in its energy", "charge": 1, "stable_for_fermi_levels_eV": [0.0, 2.84], "net_spin_μB": 0, "structure": "One H lies between the sites, with 1 C at 1.03 Å. One Sn lies on a 4-fold site of C, with 7 C at 1.89 to 2.57 Å. Those two atoms are 2.99 Å apart.", "energy_eV": {"HSE06": -5777.402}, "of_which_Kumagai_Oba_correction_eV": 0.556, "nearest_atoms": ["H -0.86 0.86 -0.86", "Sn 0.86 -0.86 0.86", "C -0.27 0.27 -0.27", "C -1.84 1.84 0.04", "C 0.04 1.84 -1.84", "C -1.84 -0.04 -1.84", "C -0.96 0.95 0.94", "C 0.94 0.95 -0.96", "C -0.96 -0.94 -0.96", "C -0.89 2.70 -0.89", "C -2.70 0.89 -0.89", "C -0.89 0.89 -2.70", "C 1.96 0.21 1.96", "C -0.21 -1.96 1.96", "C 1.96 -1.96 -0.21"]}, {"method": "HSE06, with r²SCAN's change to the finer mesh in its energy", "charge": 0, "stable_for_fermi_levels_eV": [2.84, 3.77], "net_spin_μB": 1, "structure": "One H lies between the sites, with 1 C at 1.02 Å. One Sn lies on a 4-fold site of C, with 4 C at 1.87 to 1.92 Å and 1 H at 2.41 Å. Those two atoms are 2.41 Å apart. Of the host's other atoms, these have drawn apart: C–C from 1.54 to 2.23 Å. Its largest moments, in μB, are 0.56 on C and 0.13 on C.", "energy_eV": {"HSE06": -5774.566}, "of_which_Kumagai_Oba_correction_eV": 0, "nearest_atoms": ["H -0.77 0.50 -0.77", "Sn 0.77 -0.50 0.77", "C -0.10 0.89 -0.10", "C -1.15 -0.78 -1.15", "C -1.89 0.33 -1.89", "C -0.26 -1.59 1.91", "C 1.91 -1.59 -0.26", "C 1.90 0.57 1.90", "C 0.89 1.46 -0.97", "C -0.98 1.45 0.90", "C -0.94 1.27 -2.73", "C -2.73 1.27 -0.94"], "next_state_found": {"method": "HSE06", "higher_by_eV": {"HSE06": 0.57}, "net_spin_μB": 1, "structure": "One H lies between the sites, with 1 C at 1.08 Å. One Sn lies on a 4-fold site of C, with 4 C at 1.89 to 1.95 Å. Those two atoms are 3.04 Å apart. Its largest moments, in μB, are 0.19 on H and 0.17 on Sn."}}, {"method": "HSE06, with r²SCAN's change to the finer mesh in its energy", "charge": -1, "stable_for_fermi_levels_eV": [3.77, 5.3], "net_spin_μB": 0, "structure": "One H lies between the sites, with 1 C at 1.05 Å. One Sn lies on a 4-fold site of C, with 6 C at 1.86 to 2.57 Å and 1 H at 2.15 Å. Those two atoms are 2.15 Å apart. Of the host's other atoms, these have drawn apart: C–C from 1.54 to 2.34 Å.", "energy_eV": {"HSE06": -5770.797}, "of_which_Kumagai_Oba_correction_eV": 0.062, "nearest_atoms": ["H -0.70 0.42 -0.70", "Sn 0.70 -0.42 0.70", "C -0.10 1.05 -0.10", "C -1.18 -0.73 -1.17", "C -1.90 0.38 -1.90", "C -0.29 -1.52 1.87", "C 1.87 -1.52 -0.29", "C 1.85 0.62 1.86", "C 0.86 1.55 -1.00", "C -1.01 1.55 0.86"]}], "search": {"charges_tried": [-3, -2, -1, 0, 1, 2, 3], "r2SCAN_relaxations_in_the_small_cell": 336, "r2SCAN_relaxations_in_the_main_cell": 23, "HSE06_relaxations": 7}, "host_crystal": {"lattice": "relaxed in r²SCAN", "primitive_cell_Å": ["0.0000 1.7800 -1.7800", "-1.7800 -1.7800 0.0000", "0.0000 1.7800 1.7800"], "atoms_Å": ["C -1.3350 0.4450 -1.3350", "C -0.4450 1.3350 1.3350"], "static_permittivity_in_r2SCAN_xx_yy_zz": [5.8, 5.8, 5.8], "supercells": {"small": {"atoms": 96, "nearest_image_Å": 8.7}, "main": {"atoms": 216, "nearest_image_Å": 10.7, "matrix": [[-3, 0, 3], [-3, 0, -3], [-3, -6, -3]], "k_point": [0.23, -0.23, -0.25]}, "large": {"atoms": 512, "nearest_image_Å": 14.2}}}, "run_times": ["search of many r²SCAN relaxations, four at a time, in the small cell, 10 runs (96 to 97 atoms): 262 to 609 s each on 16 vCPUs (AMD EPYC).", "r²SCAN relaxation, in the main cell, 24 runs: 29 to 123 s each on 8 vCPUs (AMD EPYC).", "HSE06 band edges, in the primitive cell (2 atoms): 8 s on 32 vCPUs (AMD EPYC).", "r²SCAN band edges, in the primitive cell, 2 runs (2 atoms): 6 to 27 s each on 32 vCPUs (AMD EPYC).", "HSE06 relaxation, in the main cell, 8 runs: 4 to 10 s each on one H100.", "r²SCAN single point, in the main cell on 2×2×2 k-points, 8 runs: 36 to 89 s each on 16 vCPUs (AMD EPYC).", "r²SCAN single point, in the main cell, 4 runs: 22 to 44 s each on 8 vCPUs (AMD EPYC).", "r²SCAN relaxation, in the large cell: 44 s on 32 vCPUs (AMD EPYC).", "r²SCAN relaxation, in the large cell, 3 runs: 6 to 9 s each on one H100."]}